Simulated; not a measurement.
{"formula": "BaAg2PdF6", "space_group": "C2/m", "property": "point defect", "of": {"defect": "Ag vacancy"}, "method": {"name": "r²SCAN supercell at one k-point, searched from several starting structures in PBEsol, corrected for its size, and set against HSE06's band edges", "program": "VASP 6.6.1, with our DFT code for the band edges and the permittivity, and pydefect 0.10.1 for the correction"}, "notes": ["Charges from +1 to −1 were calculated, in a supercell of 60 atoms whose images lie 9.9 Å apart. There, at one mean-value k-point, away from Γ, VASP relaxed six defect structures with PBEsol, and then, with r²SCAN, the best at each charge that the defect held. A relaxation stops, often at its first step in the second functional, once it is predicted to gain under 4 meV more in the first or 8 meV in the second, and that gain is counted. One that runs out of steps may have up to 50 meV left. The size correction (after Kumagai and Oba) uses a static permittivity of 6.7 to 9.4 by axis.", "The remaining notes are on the crystal's structure and ground state.", "r²SCAN puts Cu's and Ag's filled d levels too high, so such a compound's gap is typically 1 to 2 eV too narrow, and can close."], "caution": "Some of these results are doubtful; see the notes after them.", "structure": {"cell": {"a": 9.145, "b": 5.772, "c": 6.689, "beta": 114.13}, "sites": [["Ag", "4i", 0.213, 0, 0.6998], ["Ba", "2a", 0, 0, 0], ["Pd", "2d", 0, 0.5, 0.5], ["F", "4e", 0.25, 0.25, 0], ["F", "8j", 0.0815, 0.2552, 0.3659]], "relaxed_in": "r²SCAN", "starting_structure": "a calculated one from the Alexandria database"}, "values": {"stable_charges": null, "transition_levels": null, "formation_energy_with_fermi_level_at_valence_band_top_eV": null, "formation_energy_with_fermi_level_in_mid_gap_eV": null}, "ground_state": {"method": "r²SCAN", "program": "our DFT code", "energy_above_hull_meV_per_atom": 66, "magnetic_order": "none"}, "notes_on_the_results": {"notes": ["The band edges are HSE06's, by our DFT code, 3.3 eV apart. Aligned by the mean electrostatic potential, HSE06's valence-band top lies 0.98 eV below r²SCAN's, and its conduction-band bottom 0.90 eV above r²SCAN's, whose gap is 1.41 eV with the supercell's settings. Unless it is said below, a deep level stays put while those edges move, so its depth changes by that edge's shift.", "The defect's levels aren't settled, since at a charge of +1 a run didn't finish or didn't settle.", "The study goes on without counting those runs of the defect, so none of the numbers below is settled. That leaves no calculated state at a charge of +1, though one there may be stable. It may lie far lower, so any formation energy below may be far too high, and any charge beyond those that were calculated is a guess. As the Fermi level rises through the gap, the defect's charge goes from 0 to −1. (0/−1) isn't settled: at a charge of 0, not every starting structure settled in the search for a distortion that traps its hole. It isn't known whether the defect can turn positive.", "At a charge of −1, its 6 nearest F (at first 2.38 to 2.53 Å away) move by up to 0.3 Å outwards.", "Formation energy, not settled: −0.19 eV with the Fermi level in mid-gap (1.20 eV or less at the valence-band top and −1.84 eV at the conduction-band bottom), under the conditions of growth that favour the defect most, with a chemical potential, counted from the element at 0 K, of −0.33 eV for Ag, in equilibrium with solid AgF from our own calculations, solid Ag₂PdF₄ (structure by analogy), solid Ba₂PdF₆ from the Materials Project and solid BaPdF₆ (structure by analogy). Under the conditions that favour it least, it costs 0.02 eV more. Where the energy is below zero, the defect would form until it had moved the Fermi level. These energies put the crystal 66 meV per atom above its competing phases of other formulas, so it is taken as level with them, which narrows the chemical potentials' range or fixes them.", "At a charge of +1 at least one starting structure didn't settle, or rearranged the whole cell, and is left out.", "These further numbers aren't settled. At a charge of 0 the search for a trapped hole found one that is bound by 1.42 eV, but its level reached the gap's other edge, where this method can't follow it. The distortion that traps the hole costs 0.95 eV, so that its light would peak at 0.93 eV. With a calculated band mass of 2.9 free-electron masses, a hydrogen-like model would bind the hole at a charge of 0 by roughly 0.57 eV, though it doesn't hold for so tight an orbit."], "on_the_method": {"known_error": "This sort of defect wasn't checked systematically, but donors' levels deeper than 0.1 eV were 0.4 eV from measured ones on average, and anion vacancies' 0.6 eV; formation energies were 0.5 eV off for Schottky and Frenkel pairs, nearly all in halides, and a like calculation of neutral oxygen vacancies was 0.8 eV off."}}, "run_times": {"this_property": ["Our DFT code, r²SCAN single point (10 atoms, 60 k-points): 12 s on 4 vCPUs (Intel Xeon).", "Our DFT code, HSE06 single point with band energies (10 atoms, 60 k-points, bands at 3 k-points): 2.1 min on 16 vCPUs (Intel Xeon).", "Our DFT code, r²SCAN single point with band energies (10 atoms, 144 k-points, bands at 4 k-points): 13 s on 4 vCPUs (Intel Xeon).", "Our DFT code, r²SCAN DFPT Γ-point phonons, permittivity and Born charges with their ground state (10 atoms, 96 k-points, further k-points of its own for the field's response): 77 s on 16 vCPUs (Intel Xeon).", "pydefect, finite-size charge corrections, 15 runs: 2 to 3 s each on 4 vCPUs, summing to 32 s.", "Its runs, timed or not, include those on the perfect crystal, and any on an element, but not those behind its hull of competing phases."]}}